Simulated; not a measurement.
{"defect": "a vacancy of O", "place": "1.9 Å into the amorphous SiO₂ from interface 1, the upper (110) face of Si under SiO₂", "stack": "HfO₂/SiO₂ on Si(110)", "series": ["the O vacancy in a stack of HfO₂/SiO₂ on Si(110), by its depth at interface 1, the upper (110) face of Si under SiO₂"], "model": "The clean cell has 290 atoms and is 10.9 × 11.5 Å in the plane. It repeats 15 Å of Si, 5 Å of amorphous SiO₂, 10 Å of amorphous HfO₂ and 5 Å of amorphous SiO₂, with no vacuum. The cell is a periodic stack of 15 Å of Si(110), at its own r²SCAN lattice in the plane, and 10 Å of amorphous HfO₂, of about 8.9 g/cm³, with 5 Å of amorphous SiO₂ between them on each side. The channel's two faces have 20 Si–O and 4 Si–H bonds. The film has just enough oxygen to close every shell. The learned potentials NEP89 and PET-MAD melted the film and cooled it over about 160 ps, with restraints that kept the faces' chosen bonds, the layers and a small dipole, and kept it from crystallising. It was chosen from several such quenches for a clean gap and a weak field in the channel, in r²SCAN. r²SCAN made and undid 24 defects in it, to let it settle, and relaxed its atoms and its period. A real interface has many local structures, and this is only one model.", "method": "Plane-wave PAW DFT in our DFT code, with waves that fade out about a cutoff of 510 eV and end at 561, the one k-point (¼, ¼, ¼) and 0.01 eV of Gaussian smearing. The meta-GGA r²SCAN and the screened hybrid HSE06 each relaxed all the atoms, at a fixed lattice. The learned potential PET-MAD, which knows no charge, relaxed 48 starts near this site and proposed 13 forms. Rough neutral single points, and then the relaxed states' orbitals, suggested which charges could be stable with the Fermi level between about -1.6 and 2.7 eV on HSE06's scale below. No charge past ±4 was tried, nor past ±2 in a cell that differs from the clean one only by an O atom or an added H. r²SCAN relaxed the likeliest forms, and some that were built by rule, with the charge +2, +1 or 0. In each charge that it held, it also relaxed any new form among the lowest two that another learned potential found from those forms and 32 or more distortions. That search had two rounds, whose starts and forms are counted together, repeats included. The second had more and other distortions, and handed up to twice as many forms to r²SCAN. HSE06 relaxed the lowest of them and further starts, with the charge +2, +1 or 0. Each charge's lowest state was then solved again, in every functional, with a free spin and a search for lower electronic states. A charge counts only if it stays at the defect. Its periodic images are removed by this study's own solution of Komsa and Pasquarello's model, with a Gaussian charge and a fitted dipole between layers of calculated permittivity, lined up at the far atoms. As a check, HSE06 relaxed each state again in a cell of twice the area, without that search. A layer's band edges are calculated apart, in the same functional on a k-mesh, and lined up by the potential at its inner atoms. They are the bulk material's, and lack a thin layer's confinement, though a monolayer's are those of the lone sheet. A crystal's have r²SCAN's shift from spin–orbit coupling, which nothing else has, and a glass's lie in the tails of its bands. No energy has vibrations or temperature.", "known_errors": "Against 10 measured levels of dangling bonds at Si and SiC under SiO₂, HSE06 was 0.58 eV off on average (28% of the gap). That failed our check, as it did no better between like cases than predicting no change. On Si its +1/0 levels were on average 0.31 eV too low (28%), and its 0/−1 levels 0.13 eV too high (12%). On SiC those of a C adatom over a second-layer C, which may not be the measured centre, were 2.01 eV too high (62%). Against 46 measured levels of main-group defects in bulk crystals, placed in the middle of such stacks' channels, HSE06 gave a value for 43, and was 0.13 eV off on average (7% of the gap). That missed our marks, but beat predicting no change between like cases. Against 24 measured levels of transition metals placed likewise, HSE06 was 0.18 eV off on average (13% of the gap). That passed our check. Against 9 measured levels in insulators, which are less surely assigned, HSE06 gave a value for 7, and was 0.54 eV off on average (8% of the insulator's calculated gap), mostly too low. That missed our marks, but beat predicting no change between like cases. Against 36 measured valence offsets at insulators, HSE06 was 0.73 eV off on average (36% of their size), mostly too low. That missed our marks, but beat predicting no change between like cases. HSE06's isotropic hyperfine couplings were a median of 22% from 9 measured ones. That missed our marks, but beat predicting no change between like cases. This stack's HSE06 barrier for holes from Si into amorphous SiO₂, as a mean over its interfaces, is 0.91 eV (20%) under the median of 4 laboratories' measurements. This stack's HSE06 barrier for holes from amorphous HfO₂ into amorphous SiO₂, as a mean over its interfaces, is 0.26 eV (25%) under the median of 2 laboratories' measurements. This stack's HSE06 barrier for electrons from the valence edge of Si into amorphous SiO₂, as a mean over its interfaces, is 0.33 eV (8%) under the median of 2 laboratories' measurements. A 4×4 k-mesh moved r²SCAN's formation energies of seven defects by up to 0.03 eV (about 1%) in a stack on Si that is 12 Å wide, and a Si vacancy's by 0.18 eV (about 5%) in one of 11 Å. The search for forms had one round unless the method says two, and it can miss a lower one, above all in a glass. After one round, a harder search put some charge over 0.1 eV lower in r²SCAN in 18 of 70 random defects, by 0.55 eV on average (19% of those formation energies) and up to 1.3. After two, a third round did so in 8 of 50 others, by 0.47 eV on average (23% of those formation energies) and up to 1.0. A state with fewer than two unpaired electrons had our DFT code's light search for lower electronic states, and its standard one lowered none of 180 such states. In 139 defects, VASP's r²SCAN levels on the same structures differed by 0.02 eV on average (0.8% of the first layer's HSE06 gap).", "notes": ["In r²SCAN charge +1 lies 0.30 eV lower, by its relaxation alone, once the defect has moved to a site nearby, which isn't counted here.", "In HSE06's charge +2 a neighbouring O has moved into the vacant site and left its own, which makes another defect. So a level between such a charge and another joins two different defects.", "In a cell of twice the area, charge +2 relaxed to other bonds, which is part of its change there.", "The defect may have further levels in its own layer's wider gap, since a charge whose orbital lies in the bands of Si can't be kept on it here.", "At a level outside the gap of Si, one of the two charges would in time give its carrier to those bands. It stays at the defect here, since this thin cell's gap is wider or its own atoms hold it."], "conventions": "Edges, levels and orbitals count from each functional's own valence edge of Si, where that layer comes nearest to the defect. A formation energy has the Fermi level there, and exchanges atoms with O₂ molecules. Atoms keep their numbers in the clean stack. The near atoms' places count from the defect's centre, with z across the layers. Each is at its periodic image nearest that, so a bond may cross the cell's edge. An IAO charge is an atom's charge in our DFT code's intrinsic atomic orbitals. A distortion includes any shift of whole layers against each other, which so small a cell can exaggerate.", "the_site_in_the_clean_stack_in_HSE06": {"atoms": [{"atom": "O209", "bonds_angstrom": ["Si 1.616", "Si 1.617"], "bond_angles_degrees": [131.7], "iao_charge": -0.93}], "distances_between_its_neighbours_angstrom": [2.95]}, "band_edges_eV": {"HSE06": {"Si": {"valence": 0.0, "conduction": 1.13}, "amorphous SiO₂": {"valence": -3.6, "conduction": 3.87}, "amorphous HfO₂": {"valence": -2.85, "conduction": 2.7}}, "HISS": {"Si": {"valence": 0.0, "conduction": 1.41}, "amorphous SiO₂": {"valence": -4.11, "conduction": 4.43}, "amorphous HfO₂": {"valence": -3.23, "conduction": 3.12}}, "TASK": {"Si": {"valence": 0.0, "conduction": 1.0}, "amorphous SiO₂": {"valence": -3.4, "conduction": 5.09}, "amorphous HfO₂": {"valence": -2.6, "conduction": 2.72}}, "r²SCAN": {"Si": {"valence": 0.0, "conduction": 0.76}, "amorphous SiO₂": {"valence": -3.02, "conduction": 3.34}, "amorphous HfO₂": {"valence": -2.37, "conduction": 2.08}}, "G₀W₀ from HSE06, in the bulk crystal, on HSE06's scale, with no like correction to the defect's levels": {"known_error": "G₀W₀'s edges aren't shown to be better than the hybrids'. It has no vertex terms or vibrations, its gap of Si is 1.41 eV, or 26% over the 1.12 measured at room temperature, and a start from r²SCAN made seven crystals' gaps 6 to 15% narrower.", "Si": {"valence": -0.55, "conduction": 0.86}}}, "lowest held charges as the Fermi level rises through the gap of Si": {"HSE06": ["0"], "HISS": ["+2", "0"], "TASK": ["0"], "r²SCAN": ["0"]}, "charge_transition_levels": [{"charges": "+2/+1", "eV": {"HSE06": 0.48, "HISS": 0.66, "TASK": 0.0, "r²SCAN": 0.17}, "against Si": {"in the gap": ["HSE06", "HISS", "TASK", "r²SCAN"]}, "in_HSE06": {"both_charges_can_be_the_lowest": false, "mass_weighted_distortion_angstrom_root_u": 17.4, "note": "The two charges differ in their bonds, so the distortion and any relaxation energy include that rebonding, which may have a barrier.", "from the edges of Si, eV": {"over_valence": 0.48, "under_conduction": 0.64}, "from the edges of amorphous SiO₂, eV": {"over_valence": 4.09, "under_conduction": 3.39}, "from the edges of amorphous HfO₂, eV": {"over_valence": 3.34, "under_conduction": 2.22}, "eV in a cell of twice the area": 0.5}}, {"charges": "+2/0", "eV": {"HSE06": -0.18, "HISS": 0.02, "TASK": -0.68, "r²SCAN": -0.39}, "against Si": {"under the valence edge": ["HSE06", "TASK", "r²SCAN"], "in the gap": ["HISS"]}, "in_HSE06": {"both_charges_can_be_the_lowest": true, "mass_weighted_distortion_angstrom_root_u": 24.7, "note": "The two charges differ in their bonds, so the distortion and any relaxation energy include that rebonding, which may have a barrier.", "from the edges of Si, eV": {"over_valence": -0.18, "under_conduction": 1.3}, "from the edges of amorphous SiO₂, eV": {"over_valence": 3.43, "under_conduction": 4.05}, "from the edges of amorphous HfO₂, eV": {"over_valence": 2.68, "under_conduction": 2.88}, "eV in a cell of twice the area": -0.22}}, {"charges": "+1/0", "eV": {"HSE06": -0.84, "HISS": -0.62, "TASK": -1.35, "r²SCAN": -0.95}, "against Si": {"under the valence edge": ["HSE06", "HISS", "TASK", "r²SCAN"]}, "in_HSE06": {"both_charges_can_be_the_lowest": false, "mass_weighted_distortion_angstrom_root_u": 16.8, "note": "The two charges differ in their bonds, so the distortion and any relaxation energy include that rebonding, which may have a barrier.", "from the edges of Si, eV": {"over_valence": -0.84, "under_conduction": 1.96}, "from the edges of amorphous SiO₂, eV": {"over_valence": 2.77, "under_conduction": 4.71}, "from the edges of amorphous HfO₂, eV": {"over_valence": 2.02, "under_conduction": 3.54}, "at the fixed atoms of charge +1": {"vertical_level_eV": 1.46, "relaxation_energy_eV": 2.3}, "eV in a cell of twice the area": -0.93}}], "U = E(q+1) + E(q−1) − 2E(q), in eV, by q": {"+1": {"HSE06": -1.32, "HISS": -1.29, "TASK": -1.35, "r²SCAN": -1.11}}, "charge_states": [{"charge": "+2", "formation_energy_eV": {"HSE06": 5.21, "HISS": 5.21, "r²SCAN": 5.85}, "in_HSE06": {"net_spin_moment_mu_B": 0, "atoms": [{"atom": "Si175", "bonds_angstrom": {"O189": 1.577, "O100": 1.598, "O167": 1.604, "O99": 1.712}, "bond_angles_degrees": [106.2, 107.4, 108.4, 108.4, 109.5, 116.8], "iao_charge": 1.81, "iao_charge_in_the_clean_stack": 1.81}, {"atom": "Si125", "bonds_angstrom": {"O247": 1.568, "O102": 1.604, "O272": 1.624, "O107": 1.772}, "bond_angles_degrees": [101.7, 103.8, 105.8, 110.2, 115.0, 120.8], "iao_charge": 1.81, "iao_charge_in_the_clean_stack": 1.82}, {"atom": "O202", "bonds_angstrom": {"Si142": 1.615, "Hf275": 2.062}, "bond_angles_degrees": [133.5], "iao_charge": -0.9, "iao_charge_in_the_clean_stack": -0.87}, {"atom": "Hf274", "bonds_angstrom": {"O242": 1.98, "O287": 2.019, "O132": 2.02, "O267": 2.111, "O146": 2.169, "O123": 2.332}, "iao_charge": 1.54, "iao_charge_in_the_clean_stack": 1.56}], "distances_across_the_defect_angstrom": {"Si175–Si125": 4.47}, "new_bonds_angstrom": {"O99–Si175": 1.71, "O107–Si125": 1.77, "O123–Hf274": 2.33, "O177–Hf227": 2.35}, "broken_bonds_angstrom": {"O202–Hf274": 3.12}, "largest_move_of_a_host_atom_angstrom": {"within 5 Å": 1.95, "beyond": 0.86}, "included_correction_for_periodic_images_eV": 0.08, "near_atoms_angstrom": {"O272": [0.77, -0.11, 0.14], "Si125": [-0.34, -1.25, -0.15], "O107": [-1.92, -0.83, -0.82], "O247": [-0.63, -1.86, 1.27], "Si212": [2.42, 0.0, 0.18], "O102": [0.2, -2.3, -1.23], "O100": [0.98, 2.01, -1.79], "O161": [-2.2, 1.59, 1.13], "Si95": [-1.6, -0.37, -2.68], "O189": [0.76, 3.02, 0.57], "Si88": [-0.37, 1.7, -2.71], "O167": [2.82, 1.57, 0.02], "O101": [2.93, -0.76, -1.14], "Si175": [1.79, 2.65, -0.57], "Si225": [-0.86, -2.04, 2.85], "Si90": [-0.48, -2.4, -2.76], "Si228": [0.24, 3.47, 2.03], "O99": [2.71, 3.94, -1.23], "Si142": [-4.72, 3.28, 2.52], "O202": [4.62, 3.45, 2.97], "O146": [2.72, 1.94, 5.86], "Hf275": [3.33, 5.05, 3.04], "O242": [2.85, 4.24, 4.85], "Hf274": [4.22, 3.49, 6.06], "O267": [5.24, 1.64, 6.11], "O287": [-4.97, 4.46, 5.55], "O132": [3.16, 4.45, 7.49], "O123": [-5.52, 3.3, 8.08]}}, "change of HSE06's formation energy in a cell of twice the area, eV": 0.02, "higher_forms_without_the_electronic_search": {"r²SCAN": [{"eV_higher": 0.6, "net_spin_moment_mu_B": 0, "new_bonds_angstrom": {"O99–Si175": 1.71, "O177–Hf227": 2.53}}, {"eV_higher": 1.32, "net_spin_moment_mu_B": 0, "new_bonds_angstrom": {"Si90–Si125": 2.35, "Si92–O102": 1.64, "O99–Si175": 1.71, "O107–Si125": 1.86, "O123–Hf274": 2.36, "O177–Hf227": 2.37}, "broken_bonds_angstrom": {"Si90–Si92": 3.12, "O102–Si125": 2.88, "O202–Hf274": 2.97}}]}}, {"charge": "+1", "formation_energy_eV": {"HSE06": 5.69, "HISS": 5.87, "r²SCAN": 6.02}, "in_HSE06": {"net_spin_moment_mu_B": 1, "atoms": [{"atom": "Si175", "bonds_angstrom": {"O189": 1.585, "O167": 1.6, "O100": 1.603, "O99": 1.717}, "bond_angles_degrees": [103.3, 104.7, 109.4, 109.5, 113.3, 117.0], "iao_charge": 1.8, "iao_charge_in_the_clean_stack": 1.81}, {"atom": "Si125", "bonds_angstrom": {"O247": 1.615, "O272": 1.627, "O102": 1.638}, "bond_angles_degrees": [100.8, 110.8, 116.9], "iao_charge": 1.4, "iao_charge_in_the_clean_stack": 1.82}], "distances_across_the_defect_angstrom": {"Si175–Si125": 3.95}, "new_bonds_angstrom": {"O99–Si175": 1.72}, "largest_move_of_a_host_atom_angstrom": {"within 5 Å": 1.55, "beyond": 0.37}, "hirshfeld_spins": {"Si125": 0.52, "O102": 0.08}, "hyperfine_couplings_MHz": [{"atom": "Si125", "isotope": "Si-29", "isotropic": -978.5, "principal_values": [-1083.8, -926.3, -925.2]}, {"atom": "O247", "isotope": "O-17", "isotropic": -67.3, "principal_values": [-78.4, -62.0, -61.5]}, {"atom": "O272", "isotope": "O-17", "isotropic": -53.2, "principal_values": [-74.6, -43.0, -41.9]}, {"atom": "O102", "isotope": "O-17", "isotropic": -40.0, "principal_values": [-68.5, -26.4, -25.0]}], "included_correction_for_periodic_images_eV": 0.03, "near_atoms_angstrom": {"Si125": [0.08, -1.0, -0.12], "O272": [1.37, -0.43, 0.7], "O247": [-0.85, -1.51, 1.1], "O102": [0.35, -2.22, -1.18], "O100": [0.95, 1.77, -1.76], "Si212": [2.87, 0.06, 0.34], "O189": [0.65, 2.88, 0.49], "O107": [-2.63, -0.85, -1.15], "Si88": [-0.51, 1.54, -2.6], "O161": [-2.45, 1.56, 1.15], "Si175": [1.75, 2.54, -0.6], "Si95": [-1.84, -0.47, -2.55], "O167": [2.9, 1.66, 0.07], "Si225": [-0.86, -1.94, 2.65], "O101": [3.16, -0.65, -1.07], "Si90": [-0.52, -2.37, -2.61], "Si228": [0.19, 3.39, 1.95], "O99": [2.6, 3.87, -1.28]}}, "change of HSE06's formation energy in a cell of twice the area, eV": 0.04}, {"charge": "0", "formation_energy_eV": {"HSE06": 4.86, "HISS": 5.24, "r²SCAN": 5.07}, "in_HSE06": {"net_spin_moment_mu_B": 0, "atoms": [{"atom": "Si175", "bonds_angstrom": {"O189": 1.604, "O100": 1.605, "O167": 1.63, "Si125": 2.34}, "bond_angles_degrees": [98.5, 103.1, 110.8, 111.8, 114.3, 116.8], "iao_charge": 1.35, "iao_charge_in_the_clean_stack": 1.81}, {"atom": "Si125", "bonds_angstrom": {"O247": 1.615, "O102": 1.618, "O272": 1.64, "Si175": 2.34}, "bond_angles_degrees": [93.5, 106.5, 109.9, 111.9, 112.4, 120.8], "iao_charge": 1.37, "iao_charge_in_the_clean_stack": 1.82}], "distances_across_the_defect_angstrom": {"Si175–Si125": 2.34}, "new_bonds_angstrom": {"Si125–Si175": 2.34}, "largest_move_of_a_host_atom_angstrom": {"within 5 Å": 0.8, "beyond": 0.16}, "included_correction_for_periodic_images_eV": 0.0, "near_atoms_angstrom": {"Si175": [0.79, 1.04, -0.08], "Si125": [0.55, -1.29, 0.08], "O189": [0.01, 1.86, 1.04], "O247": [-0.55, -1.71, 1.19], "O100": [0.56, 1.69, -1.53], "O102": [0.38, -2.2, -1.24], "O272": [2.02, -1.49, 0.78], "O167": [2.35, 1.15, 0.39], "O107": [-2.53, -0.75, -1.1], "Si212": [3.09, -0.28, 0.48], "Si88": [-0.65, 1.58, -2.67], "Si95": [-1.88, -0.45, -2.6], "O161": [-2.62, 1.47, 1.25], "Si225": [-0.82, -2.06, 2.72], "Si90": [-0.53, -2.32, -2.63], "Si228": [0.07, 3.13, 2.03], "O101": [3.57, -0.57, -1.02]}}, "change of HSE06's formation energy in a cell of twice the area, eV": -0.06, "higher_forms_without_the_electronic_search": {"r²SCAN": [{"eV_higher": 1.09, "net_spin_moment_mu_B": 0, "new_bonds_angstrom": {"Si88–Si125": 2.6, "O99–Si175": 1.7, "O193–Hf253": 2.33, "O247–Hf278": 2.77}}, {"eV_higher": 1.8, "net_spin_moment_mu_B": 0, "new_bonds_angstrom": {"Si175–O272": 1.69}}]}}], "to_add_to_HSE06's_formation_energies_eV": {"with O from amorphous SiO₂ that is in equilibrium with the element Si": -4.29}, "agreement_of_the_functionals": {"formation_energies_of_one_sign": "3 of 3"}, "run_times": ["r²SCAN relaxation in our DFT code (290 atoms): 198 s on 16 vCPUs (AMD EPYC).", "search of the defect's forms with the learned potential PET-MAD, 2 runs (289 atoms): 276 to 469 s each on 16 vCPUs (AMD EPYC).", "r²SCAN single point with a search for lower states in our DFT code (290 atoms): 184 s on 32 vCPUs (AMD EPYC).", "r²SCAN rough single points on the proposed forms in our DFT code, 3 runs (289 atoms): 131 to 263 s each on 16 vCPUs (AMD EPYC 9755).", "r²SCAN relaxation in our DFT code, 16 runs (289 to 290 atoms): 15 to 28 s each on one H100.", "relaxations with a learned potential, and not DFT, 6 runs (289 atoms): 7 to 19 s each on one shared H100.", "r²SCAN single point with a search for lower states in our DFT code, 3 runs (289 atoms): 19 to 22 s each on one H100.", "HSE06 relaxation in our DFT code (290 atoms): 464 s on 32 vCPUs (AMD EPYC).", "HSE06 single point with a search for lower states in our DFT code (290 atoms): 86 s on one H200.", "HSE06 relaxation in our DFT code, 7 runs (289 to 580 atoms): 27 to 223 s each on one H100.", "HSE06 single point with a search for lower states in our DFT code, 4 runs (289 atoms): 72 to 92 s each on one H100.", "HISS single point with a search for lower states in our DFT code, 3 runs (289 atoms): 92 to 100 s each on one H100.", "HISS single point with a search for lower states in our DFT code (290 atoms): 100 s on one H200.", "TASK single point with a search for lower states in our DFT code, 3 runs (289 atoms): 20 s each on one H100.", "TASK single point with a search for lower states in our DFT code (290 atoms): 185 s on 32 vCPUs (AMD EPYC)."]}